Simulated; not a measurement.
{"defect": "interstitial Cl", "place": "0.1 Å into the amorphous HfO₂ from interface 2, amorphous InGa₃Zn₂O₈ over amorphous HfO₂", "stack": "amorphous HfO₂ on amorphous InGa₃Zn₂O₈", "series": ["an interstitial at one place by the interface (at atom O125) in a stack of amorphous HfO₂ on amorphous InGa₃Zn₂O₈, by its element"], "model": "The clean cell has 260 atoms and is 11.0 × 11.0 Å in the plane. It repeats 14 Å of amorphous InGa₃Zn₂O₈ and 12 Å of amorphous HfO₂, with no vacuum. The periodic stack has 14 Å of amorphous InGa₃Zn₂O₈ and 12 Å of amorphous HfO₂, with two abrupt interfaces and no hydrogen. Both glasses were melted and quenched together, with walls to keep their cations from mixing, on the learned potential NEP89, and then annealed on the learned potential PET-MAD, while a restraint kept the layers from polarising along the normal. This one was chosen from 8 that r²SCAN relaxed, by their energies, gaps, built-in fields and odd coordinations. It was quenched as InGaZnO₄, and Ga then replaced half of the In, evenly in depth and on the sites with fewer neighbours. r²SCAN aged it by keeping whichever of 601 local disturbances lowered it, and relaxed its atoms and its period at a fixed area. The glass rearranged on that replacement, with atoms moving by up to 2.3 Å, so a site may have other neighbours than in the InGaZnO₄ stack. It is one model of many possible local structures.", "method": "Plane-wave PAW DFT in our DFT code, with waves that fade out about a cutoff of 510 eV and end at 561, the one k-point (¼, ¼, ¼) and 0.01 eV of Gaussian smearing. The meta-GGA r²SCAN and the screened hybrid HSE06 each relaxed all the atoms, at a fixed lattice. The learned potential PET-MAD, which knows no charge, relaxed 78 starts near this site and proposed 32 forms. Rough neutral single points, and then the relaxed states' orbitals, suggested which charges could be stable with the Fermi level between about -0.2 and 4.5 eV on HSE06's scale below. No charge past ±4 was tried, nor past ±2 in a cell that differs from the clean one only by an O atom or an added H. r²SCAN relaxed the likeliest forms, and some that were built by rule, with the charge +2, +1, 0 or −1. In each charge that it held, it also relaxed any new form among the lowest two that another learned potential found from those forms and 32 or more distortions. That search had two rounds, whose starts and forms are counted together, repeats included. The second had more and other distortions, and handed up to twice as many forms to r²SCAN. HSE06 relaxed the lowest of them and further starts, with the charge +2, +1, 0 or −1. Each charge's lowest state was then solved again, in every functional, with a free spin and a search for lower electronic states. A charge counts only if it stays at the defect. Its periodic images are removed by this study's own solution of Komsa and Pasquarello's model, with a Gaussian charge and a fitted dipole between layers of calculated permittivity, lined up at the far atoms. As a check, HSE06 relaxed each state again in a cell of twice the area, without that search. A layer's band edges are calculated apart, in the same functional on a k-mesh, and lined up by the potential at its inner atoms. They are the bulk material's, and lack a thin layer's confinement, though a monolayer's are those of the lone sheet. A crystal's have r²SCAN's shift from spin–orbit coupling, which nothing else has, and a glass's lie in the tails of its bands. No energy has vibrations or temperature.", "known_errors": "Against 10 measured levels of dangling bonds at Si and SiC under SiO₂, HSE06 was 0.58 eV off on average (28% of the gap). That failed our check, as it did no better between like cases than predicting no change. On Si its +1/0 levels were on average 0.31 eV too low (28%), and its 0/−1 levels 0.13 eV too high (12%). On SiC those of a C adatom over a second-layer C, which may not be the measured centre, were 2.01 eV too high (62%). Against 46 measured levels of main-group defects in bulk crystals, placed in the middle of such stacks' channels, HSE06 gave a value for 43, and was 0.13 eV off on average (7% of the gap). That missed our marks, but beat predicting no change between like cases. Against 24 measured levels of transition metals placed likewise, HSE06 was 0.18 eV off on average (13% of the gap). That passed our check. Against 9 measured levels in insulators, which are less surely assigned, HSE06 gave a value for 7, and was 0.54 eV off on average (8% of the insulator's calculated gap), mostly too low. That missed our marks, but beat predicting no change between like cases. Against 36 measured valence offsets at insulators, HSE06 was 0.73 eV off on average (36% of their size), mostly too low. That missed our marks, but beat predicting no change between like cases. HSE06's isotropic hyperfine couplings were a median of 22% from 9 measured ones. That missed our marks, but beat predicting no change between like cases. A 4×4 k-mesh moved r²SCAN's formation energies of seven defects by up to 0.03 eV (about 1%) in a stack on Si that is 12 Å wide, and a Si vacancy's by 0.18 eV (about 5%) in one of 11 Å. The search for forms had one round unless the method says two, and it can miss a lower one, above all in a glass. After one round, a harder search put some charge over 0.1 eV lower in r²SCAN in 18 of 70 random defects, by 0.55 eV on average (19% of those formation energies) and up to 1.3. After two, a third round did so in 8 of 50 others, by 0.47 eV on average (23% of those formation energies) and up to 1.0. A state with fewer than two unpaired electrons had our DFT code's light search for lower electronic states, and its standard one lowered none of 180 such states. In 139 defects, VASP's r²SCAN levels on the same structures differed by 0.02 eV on average (0.8% of the first layer's HSE06 gap).", "notes": ["In HSE06 these atoms have left their sites in the clean stack, by up to 2.7 Å: in charge +1, O125; in charge 0 and −1, O61. The energies and levels of such a charge include that rearrangement.", "In HSE06's charge +1 the stack's own anions have bonded to each other (O96–O125), which takes two holes. A level that makes such a bond may be the stack's own, and the search reaches it beside only some defects.", "In HSE06's charge +1 the added atom has pushed one of the stack's own over 2 Å away. The place given is the added atom's, and the trap may lie several Å from it.", "The defect may have further levels in its own layer's wider gap, since a charge whose orbital lies in the bands of amorphous InGa₃Zn₂O₈ can't be kept on it here.", "In HSE06 the valence band of amorphous HfO₂ reaches into the gap of amorphous InGa₃Zn₂O₈, to 0.07 eV, so a level or a Fermi level under that lies in that band."], "conventions": "Edges, levels and orbitals count from each functional's own valence edge of amorphous InGa₃Zn₂O₈, where that layer comes nearest to the defect. A formation energy has the Fermi level there, and exchanges atoms with Cl₂ molecules. Atoms keep their numbers in the clean stack. The near atoms' places count from the defect's centre, with z across the layers. Each is at its periodic image nearest that, so a bond may cross the cell's edge. An IAO charge is an atom's charge in our DFT code's intrinsic atomic orbitals. A distortion includes any shift of whole layers against each other, which so small a cell can exaggerate.", "band_edges_eV": {"HSE06": {"amorphous InGa₃Zn₂O₈": {"valence": 0.0, "conduction": 2.86}, "amorphous HfO₂": {"valence": 0.07, "conduction": 5.62}}, "HISS": {"amorphous InGa₃Zn₂O₈": {"valence": 0.0, "conduction": 3.81}, "amorphous HfO₂": {"valence": 0.13, "conduction": 6.49}}, "TASK": {"amorphous InGa₃Zn₂O₈": {"valence": 0.0, "conduction": 2.71}, "amorphous HfO₂": {"valence": -0.09, "conduction": 5.23}}, "r²SCAN": {"amorphous InGa₃Zn₂O₈": {"valence": 0.0, "conduction": 1.71}, "amorphous HfO₂": {"valence": -0.08, "conduction": 4.37}}}, "lowest held charges as the Fermi level rises through the gap of amorphous InGa₃Zn₂O₈": {"HSE06": ["+1", "−1"], "HISS": ["+1", "−1"], "TASK": ["+1", "−1"], "r²SCAN": ["+1", "−1"]}, "charge_transition_levels": [{"charges": "+1/0", "eV": {"HSE06": 1.92, "HISS": 2.56, "TASK": 0.42, "r²SCAN": 0.66}, "against amorphous InGa₃Zn₂O₈": {"in the gap": ["HSE06", "HISS", "TASK", "r²SCAN"]}, "in_HSE06": {"both_charges_can_be_the_lowest": false, "mass_weighted_distortion_angstrom_root_u": 21.2, "note": "The two charges differ in their bonds, so the distortion and any relaxation energy include that rebonding, which may have a barrier.", "from the edges of amorphous InGa₃Zn₂O₈, eV": {"over_valence": 1.92, "under_conduction": 0.94}, "from the edges of amorphous HfO₂, eV": {"over_valence": 1.85, "under_conduction": 3.7}, "eV in a cell of twice the area": 1.79}}, {"charges": "+1/−1", "eV": {"HSE06": 1.6, "HISS": 2.18, "TASK": 0.4, "r²SCAN": 0.58}, "against amorphous InGa₃Zn₂O₈": {"in the gap": ["HSE06", "HISS", "TASK", "r²SCAN"]}, "in_HSE06": {"both_charges_can_be_the_lowest": true, "mass_weighted_distortion_angstrom_root_u": 21.7, "note": "The two charges differ in their bonds, so the distortion and any relaxation energy include that rebonding, which may have a barrier.", "from the edges of amorphous InGa₃Zn₂O₈, eV": {"over_valence": 1.6, "under_conduction": 1.26}, "from the edges of amorphous HfO₂, eV": {"over_valence": 1.54, "under_conduction": 4.02}, "eV in a cell of twice the area": 1.55}}, {"charges": "0/−1", "eV": {"HSE06": 1.29, "HISS": 1.8, "TASK": 0.37, "r²SCAN": 0.5}, "against amorphous InGa₃Zn₂O₈": {"in the gap": ["HSE06", "HISS", "TASK", "r²SCAN"]}, "in_HSE06": {"both_charges_can_be_the_lowest": false, "note": "The two charges differ in their bonds, so the distortion and any relaxation energy include that rebonding, which may have a barrier.", "from the edges of amorphous InGa₃Zn₂O₈, eV": {"over_valence": 1.29, "under_conduction": 1.57}, "from the edges of amorphous HfO₂, eV": {"over_valence": 1.22, "under_conduction": 4.33}, "at the fixed atoms of charge 0": {"vertical_level_eV": 2.85, "relaxation_energy_eV": 1.56}, "at the fixed atoms of charge −1": {"vertical_level_eV": 0.15, "relaxation_energy_eV": 1.14}, "eV in a cell of twice the area": 1.32}}], "U = E(q+1) + E(q−1) − 2E(q), in eV, by q": {"0": {"HSE06": -0.63, "HISS": -0.76, "TASK": -0.05, "r²SCAN": -0.17}}, "charge_states": [{"charge": "+1", "formation_energy_eV": {"HSE06": -0.22, "HISS": -0.99, "r²SCAN": 0.61}, "in_HSE06": {"net_spin_moment_mu_B": 0, "atoms": [{"atom": "Cl261", "bonds_angstrom": {"In39": 2.558, "Hf162": 2.571, "Hf155": 2.825}, "bond_angles_degrees": [82.6, 117.5, 145.1], "iao_charge": -0.24}, {"atom": "In32", "bonds_angstrom": {"O230": 2.132, "O93": 2.157, "O231": 2.237, "O70": 2.257, "O233": 2.279, "O75": 2.334}, "iao_charge": 1.19, "iao_charge_in_the_clean_stack": 1.19}, {"atom": "O192", "bonds_angstrom": {"Hf152": 2.065, "Hf155": 2.087, "Hf151": 2.118}, "bond_angles_degrees": [102.5, 108.5, 125.2], "iao_charge": -0.78, "iao_charge_in_the_clean_stack": -0.81}, {"atom": "In39", "bonds_angstrom": {"O225": 2.078, "O102": 2.083, "O181": 2.145, "O70": 2.148, "O61": 2.273, "Cl261": 2.558}, "iao_charge": 1.14, "iao_charge_in_the_clean_stack": 1.18}, {"atom": "O125", "bonds_angstrom": {"O96": 1.441, "Zn50": 1.894, "Zn52": 2.049}, "bond_angles_degrees": [102.7, 105.3, 114.6], "iao_charge": -0.71, "iao_charge_in_the_clean_stack": -0.94}, {"atom": "Zn50", "bonds_angstrom": {"O230": 1.868, "O125": 1.894, "O103": 2.03, "O70": 2.138}, "bond_angles_degrees": [90.4, 90.4, 95.7, 97.5, 129.2, 162.4], "iao_charge": 1.5, "iao_charge_in_the_clean_stack": 1.49}, {"atom": "O96", "bonds_angstrom": {"O125": 1.441, "Zn49": 1.97, "Zn46": 1.985}, "bond_angles_degrees": [107.5, 110.3, 113.5], "iao_charge": -0.73, "iao_charge_in_the_clean_stack": -1.38}, {"atom": "Zn52", "bonds_angstrom": {"O215": 1.892, "O102": 1.963, "O125": 2.049, "O124": 2.237}, "bond_angles_degrees": [82.3, 92.3, 105.2, 109.2, 127.3, 135.5], "iao_charge": 1.53, "iao_charge_in_the_clean_stack": 1.5}], "new_bonds_angstrom": {"Ga36–O102": 2.19, "In39–Cl261": 2.56, "Zn52–O125": 2.05, "O96–O125": 1.44, "Hf155–Cl261": 2.83, "Hf162–Cl261": 2.57}, "broken_bonds_angstrom": {"In32–O192": 2.72, "In39–O125": 2.98, "Zn50–O96": 2.82, "Zn52–O96": 2.8, "O125–Hf155": 4.79, "O125–Hf162": 3.88}, "largest_move_of_a_host_atom_angstrom": {"within 5 Å": 2.67, "beyond": 0.25}, "localised_orbitals": [{"eV": -0.16, "spin": "both", "filling": 1.0, "share_on_the_near_atoms": 0.3, "largest_shares": {"O125": 0.21, "O96": 0.2, "O102": 0.08, "Zn50": 0.04}}, {"eV": -0.03, "spin": "both", "filling": 1.0, "share_on_the_near_atoms": 0.44, "largest_shares": {"O96": 0.33, "O125": 0.33}}], "included_correction_for_periodic_images_eV": 0.05, "near_atoms_angstrom": {"O61": [1.27, 0.94, 0.67], "Cl261": [-1.61, 0.67, -0.3], "O192": [-1.04, -2.25, -0.59], "Hf150": [1.75, 1.6, -1.12], "In39": [-0.49, 2.1, 1.51], "Hf151": [0.06, -1.44, -2.21], "O100": [0.88, 0.35, -2.56], "In32": [-0.63, -1.77, 2.06], "O207": [2.47, -1.13, -0.78], "O70": [-1.02, 0.37, 2.67], "O75": [1.61, -1.1, 2.17], "O225": [0.16, 3.05, -0.22], "Ga31": [2.28, -2.1, 0.74], "Ga27": [2.0, 0.78, 2.4], "O106": [-1.93, -0.87, -2.54], "O230": [-2.63, -1.58, 1.35], "O233": [0.8, -3.22, 1.03], "Hf155": [-3.04, -1.71, -0.81], "Zn50": [-3.06, 0.1, 2.07], "O181": [1.22, 2.55, 2.72], "Hf152": [-0.33, -4.18, -0.48], "Hf162": [-3.54, 1.73, -1.62], "O125": [-3.37, 1.95, 2.25], "O93": [-0.23, -1.89, 4.17], "O102": [-1.27, 3.4, 2.93], "O231": [-1.58, -3.72, 2.58], "Zn52": [-2.51, 2.38, 4.06], "Zn46": [5.14, 1.4, 1.02], "O103": [-4.65, -0.49, 3.17], "O124": [-2.43, 0.43, 5.15], "O96": [-4.76, 2.31, 2.4], "Zn49": [-4.88, 4.28, 2.32], "O215": [-3.83, 3.07, 5.23]}}, "change of HSE06's formation energy in a cell of twice the area, eV": 0.01, "higher_forms_without_the_electronic_search": {"HSE06": [{"eV_higher": 0.08, "net_spin_moment_mu_B": 0, "new_bonds_angstrom": {"In32–O233": 2.27, "In39–Cl261": 2.57, "O96–O125": 1.47, "Hf155–Cl261": 2.84, "Hf162–Cl261": 2.58}, "broken_bonds_angstrom": {"In32–O192": 2.75, "In39–O125": 2.81, "Zn50–O96": 2.67, "O125–Hf155": 4.16, "O125–Hf162": 2.84}}], "r²SCAN": [{"eV_higher": 0.03, "net_spin_moment_mu_B": 0, "new_bonds_angstrom": {"In39–Cl261": 2.56, "O96–O125": 1.51, "Hf155–Cl261": 2.85, "Hf162–Cl261": 2.58}, "broken_bonds_angstrom": {"In32–O192": 2.65, "In39–O125": 2.78, "Zn50–O96": 2.65, "O125–Hf155": 4.13}}, {"eV_higher": 0.22, "net_spin_moment_mu_B": 0, "new_bonds_angstrom": {"Ga31–O203": 2.16, "In32–Cl261": 2.8, "In39–O204": 2.25, "In39–Cl261": 2.65, "O61–Hf149": 2.33, "O61–O207": 1.49, "Hf150–Cl261": 2.63, "Hf151–Cl261": 2.63}, "broken_bonds_angstrom": {"Ga27–O61": 2.5, "In32–O192": 2.88, "In39–O61": 4.58, "In39–O181": 2.79, "Ga40–O123": 2.58, "Hf151–O207": 3.26}}, {"eV_higher": 0.39, "net_spin_moment_mu_B": 0, "new_bonds_angstrom": {"In39–O204": 2.35, "In39–Cl261": 2.59, "O125–Cl261": 1.73, "Hf151–Cl261": 2.87}, "broken_bonds_angstrom": {"In39–O61": 3.14, "In39–O125": 3.04, "Zn50–O125": 2.4}}, {"eV_higher": 0.6, "net_spin_moment_mu_B": 0, "new_bonds_angstrom": {"In39–O204": 2.28, "In39–Cl261": 2.67, "O61–Cl261": 1.68, "Hf151–Cl261": 2.77}, "broken_bonds_angstrom": {"In39–O61": 3.28}}, {"eV_higher": 0.68, "net_spin_moment_mu_B": 0, "new_bonds_angstrom": {"O125–Cl261": 1.71, "Hf155–Cl261": 2.69, "Hf162–Cl261": 2.52, "Hf166–O221": 2.55}, "broken_bonds_angstrom": {"O125–Hf155": 3.52}}]}}, {"charge": "0", "formation_energy_eV": {"HSE06": 1.7, "HISS": 1.57, "r²SCAN": 1.28}, "in_HSE06": {"net_spin_moment_mu_B": 1, "atoms": [{"atom": "Cl261", "bonds_angstrom": {"Hf151": 2.615, "Hf150": 2.641, "In39": 2.685, "In32": 2.757}, "bond_angles_degrees": [86.1, 93.4, 93.6, 106.4, 140.9, 149.5], "iao_charge": -0.19}, {"atom": "O61", "bonds_angstrom": {"Ga27": 1.959, "Hf150": 2.063}, "bond_angles_degrees": [136.0], "iao_charge": -0.51, "iao_charge_in_the_clean_stack": -0.79}, {"atom": "In32", "bonds_angstrom": {"O230": 2.082, "O93": 2.133, "O233": 2.295, "O231": 2.314, "O70": 2.33, "O75": 2.383, "Cl261": 2.757}, "iao_charge": 1.15, "iao_charge_in_the_clean_stack": 1.19}, {"atom": "O192", "bonds_angstrom": {"Hf152": 2.002, "Hf155": 2.057, "Hf151": 2.159}, "bond_angles_degrees": [103.7, 109.1, 140.2], "iao_charge": -0.76, "iao_charge_in_the_clean_stack": -0.81}, {"atom": "In39", "bonds_angstrom": {"O102": 2.069, "O225": 2.124, "O70": 2.229, "O204": 2.252, "O125": 2.253, "Cl261": 2.685}, "iao_charge": 1.11, "iao_charge_in_the_clean_stack": 1.18}, {"atom": "O181", "bonds_angstrom": {"Ga27": 1.88, "Ga36": 1.884, "Zn43": 2.173}, "bond_angles_degrees": [83.6, 86.9, 130.6], "iao_charge": -0.88, "iao_charge_in_the_clean_stack": -0.88}, {"atom": "Hf151", "bonds_angstrom": {"O200": 1.943, "O100": 2.04, "O106": 2.097, "O111": 2.113, "O192": 2.159, "Cl261": 2.615}, "iao_charge": 1.49, "iao_charge_in_the_clean_stack": 1.57}, {"atom": "O207", "bonds_angstrom": {"Ga31": 1.826, "Hf149": 2.096, "Hf150": 2.745}, "bond_angles_degrees": [89.1, 119.1, 130.6], "iao_charge": -0.74, "iao_charge_in_the_clean_stack": -0.82}], "new_bonds_angstrom": {"In32–Cl261": 2.76, "In39–O204": 2.25, "In39–Cl261": 2.69, "Hf150–Cl261": 2.64, "Hf151–Cl261": 2.62}, "broken_bonds_angstrom": {"In32–O192": 2.92, "In39–O61": 4.16, "In39–O181": 2.91, "Hf151–O207": 2.94}, "largest_move_of_a_host_atom_angstrom": {"within 5 Å": 1.55, "beyond": 0.41}, "hirshfeld_spins": {"O61": 0.68, "O207": 0.23}, "hyperfine_couplings_MHz": [{"atom": "O61", "isotope": "O-17", "isotropic": -55.1, "principal_values": [-286.8, 59.8, 61.7]}, {"atom": "O207", "isotope": "O-17", "isotropic": -43.0, "principal_values": [-125.0, -2.5, -1.5]}, {"atom": "Ga27", "isotope": "Ga-69", "isotropic": -62.1, "principal_values": [-63.9, -62.5, -60.0]}, {"atom": "O74", "isotope": "O-17", "isotropic": -10.6, "principal_values": [-22.9, -4.6, -4.4]}], "localised_orbitals": [{"eV": 2.54, "spin": "down", "filling": 0.0, "share_on_the_near_atoms": 0.87, "largest_shares": {"O61": 0.62, "O207": 0.21}}], "included_correction_for_periodic_images_eV": 0.0, "near_atoms_angstrom": {"Cl261": [0.0, 0.0, 0.0], "Hf151": [0.01, -1.44, -2.18], "Hf150": [1.79, 1.52, -1.2], "In39": [-1.27, 2.09, 1.11], "In32": [-0.66, -1.71, 2.05], "O125": [-2.69, 0.64, 0.12], "O225": [0.25, 2.8, -0.19], "O192": [-1.2, -2.45, -0.72], "O207": [2.53, -1.07, -0.7], "O61": [2.67, 0.88, 0.55], "O75": [1.61, -1.01, 2.17], "O100": [0.98, 0.28, -2.71], "O70": [-1.29, 0.46, 2.63], "Ga31": [2.27, -2.11, 0.78], "O106": [-1.95, -0.76, -2.44], "Ga27": [2.16, 0.83, 2.44], "O233": [0.76, -3.19, 1.02], "O230": [-2.65, -1.71, 1.42], "Hf155": [-3.08, -1.62, -0.71], "O181": [1.26, 2.47, 2.5], "O111": [0.95, -3.29, -1.79], "O204": [-2.36, 3.22, -0.5], "Hf152": [-0.3, -4.22, -0.5], "O200": [-0.35, -2.17, -3.95], "O93": [-0.27, -1.81, 4.15], "O102": [-1.54, 3.27, 2.79], "Hf149": [4.48, -0.6, -1.29], "O231": [-1.44, -3.82, 2.62], "Ga36": [0.71, 3.52, 3.97], "Zn43": [3.19, 3.39, 2.89]}}, "change of HSE06's formation energy in a cell of twice the area, eV": -0.12, "higher_forms_without_the_electronic_search": {"HSE06": [{"eV_higher": 0.04, "net_spin_moment_mu_B": 1, "new_bonds_angstrom": {"In32–Cl261": 2.8, "In39–O204": 2.4, "In39–Cl261": 2.66, "Hf150–Cl261": 2.78, "Hf151–Cl261": 2.65}, "broken_bonds_angstrom": {"Ga13–O107": 2.45, "In32–O70": 2.51, "In32–O192": 2.86, "In39–O61": 3.68, "In39–O125": 3.3}}], "r²SCAN": [{"eV_higher": 0.06, "net_spin_moment_mu_B": 1, "new_bonds_angstrom": {"In32–Cl261": 2.8, "In39–O204": 2.37, "In39–Cl261": 2.66, "Hf150–Cl261": 2.75, "Hf151–Cl261": 2.64}, "broken_bonds_angstrom": {"In32–O192": 2.8, "In39–O61": 3.75, "In39–O125": 3.24}}, {"eV_higher": 0.31, "net_spin_moment_mu_B": 1, "new_bonds_angstrom": {"In39–Cl261": 2.61, "Hf151–Cl261": 2.91, "Hf155–Cl261": 2.91, "Hf162–Cl261": 2.62}, "broken_bonds_angstrom": {"In32–O192": 2.69, "Zn50–O96": 2.74, "O125–Hf155": 3.82, "Hf151–O207": 2.9}}]}}, {"charge": "−1", "formation_energy_eV": {"HSE06": 2.99, "HISS": 3.36, "r²SCAN": 1.77}, "in_HSE06": {"net_spin_moment_mu_B": 0, "atoms": [{"atom": "Cl261", "bonds_angstrom": {"Hf151": 2.602, "Hf150": 2.663, "In39": 2.684, "In32": 2.71}, "bond_angles_degrees": [87.2, 92.5, 94.2, 105.7, 140.7, 149.5], "iao_charge": -0.18}, {"atom": "In32", "bonds_angstrom": {"O230": 2.084, "O93": 2.138, "O233": 2.311, "O231": 2.318, "O70": 2.353, "O75": 2.445, "Cl261": 2.71}, "iao_charge": 1.14, "iao_charge_in_the_clean_stack": 1.19}, {"atom": "O192", "bonds_angstrom": {"Hf152": 2.0, "Hf155": 2.074, "Hf151": 2.188}, "bond_angles_degrees": [102.8, 109.7, 138.3], "iao_charge": -0.77, "iao_charge_in_the_clean_stack": -0.81}, {"atom": "In39", "bonds_angstrom": {"O102": 2.073, "O225": 2.117, "O70": 2.213, "O204": 2.238, "O125": 2.26, "Cl261": 2.684}, "iao_charge": 1.1, "iao_charge_in_the_clean_stack": 1.18}, {"atom": "O61", "bonds_angstrom": {"Ga27": 1.85, "Hf150": 1.926}, "bond_angles_degrees": [136.5], "iao_charge": -0.8, "iao_charge_in_the_clean_stack": -0.79}, {"atom": "O181", "bonds_angstrom": {"Ga36": 1.872, "Ga27": 1.901, "Zn43": 2.133}, "bond_angles_degrees": [84.3, 86.6, 135.8], "iao_charge": -0.89, "iao_charge_in_the_clean_stack": -0.88}], "new_bonds_angstrom": {"In32–Cl261": 2.71, "In39–O204": 2.24, "In39–Cl261": 2.68, "Hf150–Cl261": 2.66, "Hf151–Cl261": 2.6}, "broken_bonds_angstrom": {"In32–O192": 2.81, "In39–O61": 4.15, "In39–O181": 2.96}, "largest_move_of_a_host_atom_angstrom": {"within 5 Å": 1.56, "beyond": 0.39}, "included_correction_for_periodic_images_eV": 0.05, "near_atoms_angstrom": {"Cl261": [0.02, 0.0, 0.03], "Hf151": [0.09, -1.43, -2.14], "Hf150": [1.85, 1.57, -1.1], "In39": [-1.28, 2.09, 1.1], "In32": [-0.68, -1.71, 2.01], "O125": [-2.68, 0.63, 0.09], "O192": [-1.18, -2.42, -0.66], "O225": [0.24, 2.82, -0.17], "O100": [0.98, 0.33, -2.67], "O75": [1.66, -1.02, 2.13], "O61": [2.68, 0.97, 0.53], "O207": [2.47, -1.33, -0.91], "O70": [-1.31, 0.48, 2.62], "O106": [-1.91, -0.76, -2.43], "Ga31": [2.27, -2.11, 0.71], "Ga27": [2.2, 0.85, 2.31], "O233": [0.77, -3.21, 1.02], "O230": [-2.68, -1.68, 1.43], "Hf155": [-3.08, -1.6, -0.72], "O181": [1.27, 2.5, 2.53], "O204": [-2.38, 3.21, -0.5], "Hf152": [-0.33, -4.22, -0.49], "O93": [-0.28, -1.8, 4.11], "O102": [-1.55, 3.27, 2.78], "O231": [-1.46, -3.81, 2.59], "Ga36": [0.71, 3.54, 3.98], "Zn43": [3.18, 3.37, 2.93]}}, "change of HSE06's formation energy in a cell of twice the area, eV": -0.09, "higher_forms_without_the_electronic_search": {"r²SCAN": [{"eV_higher": 0.09, "net_spin_moment_mu_B": 0, "new_bonds_angstrom": {"Ga10–O231": 2.11, "In32–Cl261": 2.83, "In39–O204": 2.29, "In39–Cl261": 2.62, "Hf150–Cl261": 2.59, "Hf151–Cl261": 2.58}, "broken_bonds_angstrom": {"In39–O61": 3.96, "In39–O125": 2.72, "Zn43–O181": 2.53, "Zn44–O231": 2.54}}, {"eV_higher": 0.27, "net_spin_moment_mu_B": 0, "new_bonds_angstrom": {"In39–O204": 2.27, "O61–Hf149": 2.61, "O106–Hf162": 2.09, "Hf150–Cl261": 2.66, "Hf151–O205": 2.07, "Hf151–Cl261": 2.68}, "broken_bonds_angstrom": {"In39–O61": 4.14, "In39–O181": 2.81, "O106–Hf151": 3.74, "Hf151–O192": 3.59}}, {"eV_higher": 0.67, "net_spin_moment_mu_B": 0, "new_bonds_angstrom": {"In39–Cl261": 2.64, "Zn54–O96": 2.24, "Hf151–Cl261": 2.71, "Hf155–Cl261": 3.0, "Hf162–Cl261": 2.73}, "broken_bonds_angstrom": {"In32–O192": 2.74, "In39–O61": 2.65, "Zn50–O96": 2.87, "O67–Hf145": 3.06, "O125–Hf155": 3.84}}]}}], "charges_tried_and_not_held": {"HSE06": {"+2": "the charge or a change of bonds went elsewhere in the stack"}, "r²SCAN": {"+2": "a hole lay in the stack's own filled states, wholly or in part"}}, "agreement_of_the_functionals": {"formation_energies_of_one_sign": "2 of 3"}, "run_times": ["r²SCAN relaxation in our DFT code (260 atoms): 227 s on 16 vCPUs (AMD EPYC).", "search of the defect's forms with the learned potential PET-MAD, 2 runs (261 atoms): 556 to 634 s each on 16 vCPUs (AMD EPYC).", "r²SCAN single point with a search for lower states in our DFT code (260 atoms): 201 s on 32 vCPUs (AMD EPYC).", "r²SCAN rough single points on the proposed forms in our DFT code, 7 runs (261 atoms): 314 to 353 s each on 16 vCPUs (AMD EPYC 9755, Intel Xeon 6975P-C).", "r²SCAN relaxation in our DFT code, 30 runs (260 to 261 atoms): 14 to 63 s each on one H100.", "relaxations with a learned potential, and not DFT, 6 runs (261 atoms): 11 to 22 s each on one shared H100.", "r²SCAN single point with a search for lower states in our DFT code, 4 runs (261 atoms): 19 to 28 s each on one H100.", "HSE06 relaxation in our DFT code (260 atoms): 405 s on 32 vCPUs (AMD EPYC).", "HSE06 single point with a search for lower states in our DFT code (260 atoms): 1,134 s on 32 vCPUs (AMD EPYC).", "HSE06 relaxation in our DFT code, 9 runs (261 to 521 atoms): 21 to 189 s each on one H100.", "HSE06 single point with a search for lower states in our DFT code, 5 runs (261 atoms): 66 to 211 s each on one H100.", "HISS single point with a search for lower states in our DFT code, 3 runs (261 atoms): 83 to 90 s each on one H100.", "HISS single point with a search for lower states in our DFT code (260 atoms): 1,857 s on 32 vCPUs (Intel Xeon).", "TASK single point with a search for lower states in our DFT code, 3 runs (261 atoms): 18 to 20 s each on one H100.", "TASK single point with a search for lower states in our DFT code (260 atoms): 219 s on 32 vCPUs (AMD EPYC).", "HSE06 relaxation in our DFT code (520 atoms): 54 s on one H200."]}